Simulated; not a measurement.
{"formula": "MgAg9Ga2", "space_group": "P4/mmm", "property": "plasma frequency and Fermi velocity", "method": {"name": "r²SCAN", "program": "The DFT code and BoltzTraP2 26.3.1", "known_error": "In our tests on 28 metals, its plasma frequencies missed the measured ones by 13% in the median and were mostly too high, most of all in the magnets Fe and FeSn, at 1.7 and 2.6 times the measured."}, "notes": ["BoltzTraP2 interpolated the bands from 4416 irreducible k-points. The sums over the Fermi surface are at 300 K, without spin–orbit coupling. The plasma frequency is Drude's, unscreened. All electrons are taken to have one mean free path λ, which isn't calculated. Correlations that make electrons heavier are left out."], "values": {"plasma_frequency_eV": 6.98, "rms_fermi_velocity_1e5_m_per_s": 10.5, "resistivity_times_mean_free_path_1e-16_ohm_m2": 11.2, "lowest_plasma_frequency_eV": 6.29, "highest_plasma_frequency_eV": 7.3, "resistivity_times_mean_free_path_along_best_axis_1e-16_ohm_m2": 10.3, "resistivity_times_mean_free_path_along_worst_axis_1e-16_ohm_m2": 13.4}, "structure": {"cell": {"a": 4.102, "c": 12.201}, "sites": [["Mg", "1a", 0, 0, 0], ["Ag", "1c", 0.5, 0.5, 0], ["Ag", "2e", 0, 0.5, 0.5], ["Ag", "2h", 0.5, 0.5, 0.3352], ["Ag", "4i", 0, 0.5, 0.1697], ["Ga", "2g", 0, 0, 0.335]], "relaxed_in": "r²SCAN", "starting_structure": "a calculated one from the Alexandria database"}, "ground_state": {"method": "r²SCAN", "program": "dft", "energy_above_hull_meV_per_atom": 25, "magnetic_order": "none"}, "notes_on_the_results": {"notes": ["The plasma frequency is 7.30 eV in the ab plane and 6.29 along c, with a root mean square of 6.98. On their own k-mesh, these sums have 0.29 states per eV and atom at the Fermi level.", "The resistivity times λ is 10.3 × 10⁻¹⁶ Ω m² in the ab plane and 13.4 along c, with a harmonic mean of 11.2."]}, "run_times": {"this_property": ["r²SCAN single point with band energies (12 atoms, 256 k-points, bands at 50 k-points): 43 s on 4 vCPUs (Intel Xeon).", "r²SCAN single point with band energies, 17 runs (12 atoms, 256 k-points): from 11 s (bands at 270 k-points) to 31 s (bands at 736 k-points) on 16 vCPUs, summing to 6.3 min.", "BoltzTraP2, band interpolation and Boltzmann transport, 5 runs (12 atoms, 8 bands): from 15 s (50 irreducible k-points) to 36 s (1,656 irreducible k-points) on 4 vCPUs (AMD EPYC), summing to 1.8 min.", "BoltzTraP2, band interpolation and Boltzmann transport (12 atoms, 8 bands, 4,416 irreducible k-points): 91 s on 32 vCPUs (AMD EPYC).", "Together these used 2.6 vCPU-hours."]}}